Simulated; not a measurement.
{"formula": "BiPaS4", "space_group": "P2/m", "property": "relaxed structure and formation energy", "method": {"name": "r²SCAN+rVV10", "program": "dft", "known_error": "On compounds of Pa to Cm in our tests, with or without rVV10, it missed over 50 measured formation enthalpies by 0.07 to 0.08 eV per atom and 147 volumes by 2.2% on average. Its competing phases and elements may have used any of our builds. Put on one zero, their energies agreed within 0.13 meV per atom in nine of ten, but about one magnetic run in fifty ended in another state."}, "notes": ["A learned potential took the relaxation's first steps, and DFT finished it. No distortion of lower symmetry was looked for, except any that an order of spins or orbitals brings, so the crystal may be unstable against one.", "The values with spin–orbit coupling rest on a further run, with no atom moved. All the others leave it out. With Pa to Cm we haven't tested the coupling's effect on the formation energy against measurement, and it can differ much between functionals and between programs.", "The hull is built from a list of measured and predicted phases of these elements, in the same method. Most of those were relaxed by a learned potential and then loosely by DFT, which in a few left the potential's cell as it was.", "In our tests the cohesive energies of Th to Cm missed by up to 1 eV per atom.", "Without spin–orbit coupling, which lowers free atoms of Tl, Pb, Bi and Po, the cohesive energy is too high.", "A label such as S1 counts that element's sites, in the structure's order.", "Our list of phases has no other structure of this formula, so none was compared.", "Few compounds of Pa have been made, so a missing competing phase is likelier than usual.", "Protactinium has no stable isotope, so this crystal is radioactive.", "Without spin–orbit coupling, the gap in r²SCAN+rVV10 of a compound of Pb, Bi or Po can be far wider than the real one, as it is in PbTe and Bi₂Te₃.", "With spin–orbit coupling a gap in r²SCAN+rVV10 is usually too narrow, so it needn't be nearer the real one than the gap without."], "structure": {"cell": {"a": 5.822, "b": 4.054, "c": 6.949, "beta": 90.07}, "sites": [["Bi", "1a", 0, 0, 0], ["Pa", "1f", 0, 0.5, 0.5], ["S", "2m", 0.2422, 0, 0.3504], ["S", "2n", 0.2482, 0.5, 0.8127]], "relaxed_in": "r²SCAN+rVV10", "before_relaxation": {"source": "a calculated one from the Open Quantum Materials Database", "space_group": "P2/m", "cell": {"a": 6.641, "b": 4.082, "c": 6.972, "beta": 90.39}, "sites": [["Bi", "1a", 0, 0, 0], ["Pa", "1f", 0, 0.5, 0.5], ["S", "2m", 0.2124, 0, 0.3533], ["S", "2n", 0.217, 0.5, 0.813]]}}, "values": {"formation_energy_eV_per_atom": -1.187, "energy_above_hull_meV_per_atom": 38, "cohesive_energy_eV_per_atom": 4.81, "band_gap_eV": 1.75, "gap_is_direct": false, "least_direct_gap_eV": 1.89, "density_g_per_cm3": 5.75, "volume_Å3_per_atom": 27.34, "magnetic_order": "none", "formation_energy_with_spin_orbit_eV_per_atom": -1.138, "band_gap_with_spin_orbit_eV": 1.58, "least_direct_gap_with_spin_orbit_eV": 1.62, "dimensions_of_bonding": 2, "is_polar": false, "nearest_neighbours_Å": {"Pa–S": 2.61, "Bi–S": 2.81}, "neighbours": {"Bi": "6 S at 2.81 Å [BiS₆ octahedron, angles 82 to 98°]", "Pa": "6 S (2 at 2.61 and 4 at 2.68 Å) [PaS₆ octahedron, angles 82 to 98°]", "S1": "2 Pa at 2.68 Å and 1 Bi at 2.81 Å", "S2": "1 Pa at 2.61 Å and 2 Bi at 2.81 Å"}, "lowest_mixture_of_other_formulas": [{"formula": "Pa2S5", "space_group": "C2/c", "share_of_atoms": 0.583, "formation_energy_eV_per_atom": -1.776, "structure_is_from": "Alexandria"}, {"formula": "Bi2S3", "space_group": "Pnma", "share_of_atoms": 0.417, "formation_energy_eV_per_atom": -0.454, "structure_is_from": "the Materials Project"}], "energy_above_that_mixture_meV_per_atom": 38}, "notes_on_the_results": {"notes": ["Through its 6 S, Bi shares edges with 2 Bi and 4 Pa. Through its 6 S, Pa shares edges with 4 Bi and 2 Pa.", "The strongest bonds, judged by their lengths, form layers, and the shortest contact between those is S–S at 3.65 Å.", "The formation energy is relative to rhombohedral Bi, tetragonal Pa and orthorhombic S₈.", "No moments survive from a start with parallel spins.", "The band gap is indirect, from the zone-boundary point k = (0.5, 0.5, 0) to the zone-boundary point k = (0, 0.5, 0.5). The least direct gap lies at the zone-boundary point k = (0.5, 0.5, 0). Here k is in the reciprocal axes of the conventional cell."]}, "run_times": {"relaxation_and_ground_state": ["The learned potential PET-MAD, first guess at the structure, which DFT may not use (6 atoms): 15 s on 4 vCPUs (AMD EPYC).", "r²SCAN+rVV10 single point, 2 runs (6 atoms, 48 k-points): 8 s and 14 s (spin-polarised) on 4 vCPUs (Intel Xeon).", "r²SCAN+rVV10 relaxation, 2 runs (6 atoms): 14 s (60 k-points, 4 steps) and 25 s (48 k-points, 9 steps) on 4 vCPUs (Intel Xeon).", "r²SCAN+rVV10 relaxation (6 atoms, 224 k-points, 2 steps): 5 s on 16 vCPUs (Intel Xeon).", "r²SCAN+rVV10 single point with band energies, 2 runs (6 atoms, 60 k-points): 8 s (bands at 21 k-points) and 12 s (bands at 131 k-points) on 4 vCPUs (Intel Xeon).", "r²SCAN+rVV10+SOC single point with band energies, 2 runs (6 atoms, 48 k-points): 7 s (bands at 12 k-points) and 8 s (with a search for the band edges over many further k-points) on 16 vCPUs (Intel Xeon).", "Together these used 12 vCPU-minutes."]}}